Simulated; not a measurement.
{"formula": "BaRuRhGe2", "space_group": "I-4m2", "property": "Bader charges", "method": {"name": "r²SCAN, with Bader's analysis of the density", "program": "our DFT code", "known_error": "In our tests on over 100 crystals, our DFT code's and VASP's mean charges of an element differed by 0.01 e in the median, and by about 0.3 e at most, in perchlorates, where our DFT code's match a calculation with all the electrons."}, "notes": ["A Bader charge is not an oxidation state: in a salt it's usually smaller, and in an alloy it also counts how the atoms share the space.", "Our own script averages the atoms' charges, and gives any maximum of the density on a bond between two like atoms of a non-metal or metalloid to those atoms.", "Electrons between the atoms, as in an electride, count as an atom's unless the density has a maximum there."], "values": {"mean_charges_e": {"Ba": 1.3, "Ru": -0.44, "Rh": -0.61, "Ge": -0.13}, "mean_basin_volumes_Å3": {"Ba": 25.7, "Ru": 19.9, "Rh": 20.0, "Ge": 20.1}}, "structure": {"cell": {"a": 4.291, "c": 11.485}, "sites": [["Ba", "2a", 0, 0, 0], ["Ru", "2c", 0, 0.5, 0.25], ["Rh", "2d", 0, 0.5, 0.75], ["Ge", "4e", 0, 0, 0.349]], "relaxed_in": "r²SCAN", "starting_structure": "a calculated one from the Alexandria database"}, "ground_state": {"method": "r²SCAN", "program": "our DFT code", "energy_above_hull_meV_per_atom": 0, "magnetic_order": "none"}, "run_times": {"this_property": ["Our DFT code, r²SCAN single point with Bader charges (5 atoms, 864 k-points): 27 s on 4 vCPUs (AMD EPYC)."]}}